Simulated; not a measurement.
{"film": "amorphous InGaZnO₄ (cooled at 270 K/ps)", "defect": "one added H", "method": "Plane-wave PAW DFT in VASP 6.6.1, with the potentials In_d, Ga_d_GW, Zn, O and H, at 450 eV, in a periodic amorphous cell of about 72 metal atoms, made self-consistent at the one k-point (¼, ¼, ¼). Each run begins with a rough one in PBEsol, which in a charged cell gives a BRMIX warning, as it starts from neutral atoms. Every run is a single point at a structure that r²SCAN relaxed in our DFT code, in a cell that a learned potential had quenched. A defect's structure is a minimum from a search about one site. It needn't be the lowest there, nor its charge the stable one. The cell has one defect for about 100 O, and a uniform background cancels any charge. Its O are matched to the perfect film's by the least movement, which also names any vacant site, and a distance from the defect is from the nearest of that site and its H. r²SCAN and LAK are meta-GGAs, and HSE06 is a screened hybrid. A quadrupole coupling, as NMR sees it, is C_Q = eQV_zz/h, where V_zz is the largest principal value in size of the electric field gradient at the nucleus, with the atoms at rest and no spin. η is that tensor's asymmetry, from 0 to 1, and near 1 the sign of C_Q means little. Q is 2.85783 for ²H, −25.58 for ¹⁷O, 772 for ¹¹⁵In, 107 for ⁷¹Ga and 122 for ⁶⁷Zn, in mb (Pyykkö, Mol. Phys. 116, 1328, 2018), the last good to 8%. The cores are frozen, so their polarisation is left out. The atoms described are any H, any hydroxyl's O, the nearest metal to any H on metal and, where electrons are trapped, the nearby metal or pair of metals whose spheres gain most s electrons in r²SCAN. Beside an H, those must also match the metals that hold the electrons in our DFT code. If that leaves no O or no metal, the most changed one is added, which is that within 4 Å whose 1s level the defect moves most, up or down. In, Ga and Zn count as bonded to O within 2.65, 2.35 and 2.5 Å, and to H within 2.45, 2.2 and 2.25, and H to O within 1.3.", "film's_making": "The film is modelled by 8 cubic, periodic and stoichiometric cells of 168 atoms, with no surface and no hydrogen of their own. A learned potential cooled each from a melt, at 270 K/ps from 1,900 to 700 K, at no pressure. r²SCAN relaxed the cells to zero pressure, though a cube keeps a shear stress of about 1 GPa, and aged them: it put a vacancy (neutral, and +2) or a proton at each O, or a hydride beside each metal atom, relaxed, undid that and relaxed again, and kept any form that was over 0.04 eV lower with no O–O or metal–metal bond. A wider search can still find lower ones. A sputtered or ALD film isn't made so, and its structure may differ.", "known_errors": "Against PySCF's r²SCAN with all electrons in 11 small molecules, the gradients at In, Ga and Zn were on average 10 to 12% too small with the usual potentials, and 2 to 4% with semicore ones, which free the next s and p shells. With either they were about 4% too small at O, and 3% too large at H. In four cells of amorphous InGaZnO₄, semicore potentials raised In's by 10%, Ga's by 9% and Zn's by 4%. No value here is corrected for that. In five defects' cells with the usual potentials, a cutoff of 600 eV or four k-points moved an element's in r²SCAN by under 1% on average. No larger cell was tried, and no second code has repeated a film.", "lab_check": "Against seven measured couplings of Zn, Ga and O in crystalline oxides and hydroxides, r²SCAN's median miss was 20%, which misses our bar of 15%, LAK's 20% and HSE06's 18%. r²SCAN's were 20 to 26% too small at three Ga, 43% at the one Zn, and up to 17% too large at three O. With semicore potentials, which we tried afterwards, its median miss was 18%. We found none at In or H, or in a film.", "series": "Quadrupole couplings: added H atoms in amorphous InGaZnO₄ (cooled at 270 K/ps)", "cell": {"name": "cell 6, site 118", "atoms_with_no_defect": "In24 Ga24 Zn24 O96", "side_Å": 12.91, "film's_density_g/cm³": 5.75}, "charge": "−1", "hydrogen_is": "a hydroxyl", "atoms_within_4_Å_of_the_defect_or_described_below,_by_their_numbers_in_this_cell,_xyz_in_Å": "H 168: 0.00 0.00 0.00; O 82: 0.21 -0.92 -0.20; O 138: 0.32 2.15 1.31; Zn 70: 0.48 -2.08 1.42; Zn 66: -0.99 -2.18 -1.30; O 118: -2.35 -0.06 1.51; Zn 61: -1.17 1.30 -2.23; O 114: -0.03 -0.03 -2.85; In 10: 1.50 -1.23 -2.13; O 147: -1.99 2.10 -0.70; O 90: 0.23 -0.97 3.05; In 17: -1.88 2.20 1.54; O 120: 3.03 -0.22 1.23; O 84: 2.94 0.22 -1.74; O 79: -0.39 -3.46 0.09; Ga 27: -1.56 -0.40 3.11; In 1: 0.97 1.35 3.11; Ga 40: 3.40 0.97 -0.13; O 75: 2.44 -2.66 -0.98; In 14: 2.10 3.12 0.40; O 112: -2.83 -2.03 -1.55", "about_this_form": ["Its H is bonded as at charge +1, and metals nearby trap the two further electrons. Except in Ga-rich films with no In, such forms nearly always lie over their site's form at +1 in HSE06, even with the Fermi level at the conduction edge.", "The film doesn't go back once this defect is undone, so its changes include a lasting rearrangement."], "nuclei": [{"nucleus": "²H of atom 168", "is": "a hydroxyl's H", "neighbours_(and_how_many_O_each_metal_has)": "nearest O at 0.968 and 2.54 Å; its O has Zn at 2.01 Å (4 O), Zn at 2.06 Å (4 O), In at 2.34 Å (6 O)", "C_Q_MHz": {"r²SCAN": 0.292, "LAK": 0.293, "HSE06": 0.293}, "η": {"r²SCAN": 0.04, "LAK": 0.04, "HSE06": 0.04}}, {"nucleus": "¹⁷O of atom 82", "is": "a hydroxyl's O", "neighbours_(and_how_many_O_each_metal_has)": "Zn at 2.01 Å (4 O), Zn at 2.06 Å (4 O), In at 2.34 Å (6 O); H at 0.968 Å", "from_the_defect_Å": 0.97, "in_the_perfect_film": "Zn at 1.93 Å (4 O), Zn at 1.94 Å (3 O), Zn at 1.98 Å (4 O), In at 2.34 Å (6 O)", "moved_from_there_Å": 0.19, "in_the_perfect_film_in_r²SCAN": {"C_Q_MHz": 2.7, "η": 0.36}, "C_Q_MHz": {"r²SCAN": -6.64, "LAK": -6.84, "HSE06": -6.7}, "η": {"r²SCAN": 0.5, "LAK": 0.44, "HSE06": 0.5}}, {"nucleus": "¹¹⁵In of atom 14", "is": "a metal with a share of the trapped electrons", "neighbours": "O at 2.06, 2.15 and 2.23 Å; nearest metal Ga at 2.57 Å", "from_the_defect_Å": 3.79, "in_the_perfect_film": "O at 2.02, 2.03, 2.09, 2.22 and 2.32 Å; nearest metal Ga at 2.93 Å", "moved_from_there_Å": 0.98, "s_electrons_gained_in_r²SCAN": 0.17, "in_the_perfect_film_in_r²SCAN": {"C_Q_MHz": 216, "η": 0.51}, "C_Q_MHz": {"r²SCAN": -352, "LAK": -359, "HSE06": -375}, "η": {"r²SCAN": 0.34, "LAK": 0.32, "HSE06": 0.33}}, {"nucleus": "⁷¹Ga of atom 40", "is": "a metal with a share of the trapped electrons", "neighbours": "O at 1.84, 1.84 and 1.86 Å; nearest metal In at 2.57 Å", "from_the_defect_Å": 3.54, "in_the_perfect_film": "O at 1.82, 1.83, 1.89 and 1.89 Å; nearest metal In at 2.93 Å", "moved_from_there_Å": 0.56, "s_electrons_gained_in_r²SCAN": 0.07, "in_the_perfect_film_in_r²SCAN": {"C_Q_MHz": 31.4, "η": 0.29}, "C_Q_MHz": {"r²SCAN": 9.5, "LAK": 10.2, "HSE06": 10.0}, "η": {"r²SCAN": 0.44, "LAK": 0.32, "HSE06": 0.4}}], "other_atoms_within_4_Å": {"columns": "the atom (and its neighbours), its distance from the defect in Å, C_Q in MHz in the perfect film in r²SCAN, the same here in r²SCAN, LAK and HSE06, and η here in r²SCAN", "rows": ["O 138 (In3, was In2Ga) 2.54 4.37 5.09 4.68 5.41 0.34", "Zn 70 (4 O) 2.56 24.9 33.4 34.0 33.5 0.29", "Zn 66 (4 O) 2.72 -14.8 -19.9 -20.2 -20.8 0.77", "O 118 (In2Ga) 2.79 -4.88 5.67 5.31 5.92 0.67", "Zn 61 (4 O, was 3 O) 2.83 48.5 -33.3 -33.6 -34.9 0.62", "O 114 (In2Zn) 2.85 3.11 4.25 3.88 4.50 0.28", "In 10 (6 O) 2.88 263 316 314 333 0.55", "O 147 (In3Zn) 2.98 2.39 -1.84 -1.70 -1.91 0.89", "O 90 (In2GaZn) 3.20 2.10 -1.15 -1.25 1.12 0.94", "In 17 (6 O, was 5 O) 3.28 -283 165 164 175 0.84", "O 120 (In2Ga, was In2GaZn) 3.28 2.99 3.16 2.92 3.28 0.64", "O 84 (InGa2) 3.42 5.27 5.61 5.21 5.87 0.33", "O 79 (In2Zn2, was In3Zn) 3.48 4.07 -2.50 -2.32 -2.69 0.33", "Ga 27 (4 O) 3.50 -24.5 -24.0 -24.0 -25.4 0.54", "In 1 (5 O, was 6 O) 3.53 154 -309 -306 -330 0.22", "O 75 (In3Zn) 3.75 -1.91 1.93 1.73 2.14 0.94", "O 112 (InGaZn2) 3.81 -3.21 -2.77 -2.69 -2.89 0.88"]}, "run_times": ["r²SCAN ground state, with core levels and field gradients, in VASP, 2 runs (168 to 169 atoms): 670 to 755 s each on 16 vCPUs (AMD EPYC, Intel Xeon).", "LAK ground state, with core levels and field gradients, in VASP (169 atoms): 707 s on 16 vCPUs (Intel Xeon).", "HSE06 ground state, with core levels and field gradients, in VASP (169 atoms): 3,829 s on 16 vCPUs (AMD EPYC)."]}